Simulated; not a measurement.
{"formula": "SrRu3O9", "space_group": "P2_1/m", "property": "relaxed structure and formation energy", "method": {"name": "r²SCAN", "program": "dft", "known_error": "On oxides and halides in our tests, it missed measured formation enthalpies by 0.07 eV per atom and volumes by 1% on average. Its competing phases and elements may have used any of our builds. Put on one zero, their energies agreed within 0.13 meV per atom in nine of ten, but about one magnetic run in fifty ended in another state."}, "notes": ["A learned potential took the relaxation's first steps, and DFT finished it. No distortion of lower symmetry was looked for, except any that an order of spins or orbitals brings, so the crystal may be unstable against one.", "The hull is built from a list of measured and predicted phases of these elements, in the same method. Most of those were relaxed by a learned potential and then loosely by DFT, which in a few left the potential's cell as it was.", "In our tests the cohesive energies of 22 transition metals missed by 0.4 eV per atom on average, and a compound carries its elements' errors in proportion.", "The states at the Fermi level are averaged over about 0.1 eV.", "A label such as Ru1 counts that element's sites, in the structure's order.", "The formation energy is relative to fcc Sr (ferromagnetic in r²SCAN, unlike the real metal; the moments lower that metal by about 8 meV per Sr atom), hcp Ru and O₂ molecules.", "Our list of phases has no other structure of this formula, so none was compared.", "A non-collinear magnetic order, of which none was calculated, may be lower.", "Without a U, r²SCAN can turn an insulating oxide or halide with moments into a metal.", "The calculation leaves out spin–orbit coupling, which is strong on Ru, and can change or remove the moments, and with them the order and any gap.", "r²SCAN can give a metal moments that are too large, or that the real one lacks, and can choose the wrong order."], "values": {"formation_energy_eV_per_atom": -1.379, "energy_above_hull_meV_per_atom": 53, "cohesive_energy_eV_per_atom": 4.94, "band_gap_eV": 0.0, "states_at_fermi_level_per_eV_per_atom": 0.38, "unenhanced_sommerfeld_coefficient_mJ_per_K2_per_mol_of_atoms": 0.9, "density_g_per_cm3": 5.6, "volume_Å3_per_atom": 12.19, "magnetic_order": "antiferromagnetic", "kind_of_order_is_decided_in_this_method": true, "net_moment_μB_per_formula_unit": 0.0, "dimensions_of_bonding": 3, "is_polar": false, "nearest_neighbours_Å": {"Ru–O": 1.85, "Sr–O": 2.49}, "neighbours": {"Sr": "8 O at 2.49 to 2.59 Å [1 more O at 3.31 Å]", "Ru1 and Ru2": "6 O at 1.85 to 1.98 Å [RuO₆ octahedron, angles 76 to 106°]", "O1 and O6": "2 Ru at 1.85 to 1.89 Å (155 to 156° apart)", "O2, O3 and O4": "2 Ru at 1.90 to 1.96 Å (140 to 152° apart) and 1 Sr at 2.54 to 2.59 Å", "O5": "2 Ru at 1.97 and 1.98 Å (104° apart) and 2 Sr at 2.49 and 2.51 Å"}, "shortest_distances_of_other_pairs_Å": {"Ru–Ru": 3.12, "Sr–Ru": 3.42, "Sr–Sr": 3.86}, "lowest_mixture_of_other_formulas": [{"formula": "SrRu2O6", "space_group": "P-31m", "share_of_atoms": 0.692, "formation_energy_eV_per_atom": -1.666, "structure_is_from": "the Materials Project"}, {"formula": "Ru2O5", "space_group": "C2/c", "share_of_atoms": 0.269, "formation_energy_eV_per_atom": -1.031, "structure_is_from": "Alexandria"}, {"formula": "O2", "space_group": "C2/m", "share_of_atoms": 0.038, "formation_energy_eV_per_atom": -0.028, "structure_is_from": "the Materials Project"}], "energy_above_that_mixture_meV_per_atom": 53}, "structure": {"cell": {"a": 5.444, "b": 7.406, "c": 7.882, "beta": 94}, "sites": [["Sr", "2e", 0.0367, 0.25, 0.4384], ["Ru", "2a", 0, 0, 0], ["Ru", "4f", 0.4672, 0.0019, 0.6951], ["O", "2e", 0.0685, 0.25, 0.99], ["O", "2e", 0.3815, 0.25, 0.6828], ["O", "2e", 0.4478, 0.25, 0.301], ["O", "4f", 0.1646, 0.5472, 0.7913], ["O", "4f", 0.2829, 0.5361, 0.4736], ["O", "4f", 0.3012, 0.5372, 0.1244]], "relaxed_in": "r²SCAN", "before_relaxation": {"source": "a calculated one from the Alexandria database", "space_group": "P2_1/m", "cell": {"a": 5.492, "b": 7.475, "c": 8.02, "beta": 93.87}, "sites": [["Sr", "2e", 0.0366, 0.25, 0.4391], ["Ru", "2a", 0, 0, 0], ["Ru", "4f", 0.4679, 0.002, 0.6959], ["O", "2e", 0.0696, 0.25, 0.9871], ["O", "2e", 0.3806, 0.25, 0.686], ["O", "2e", 0.4423, 0.25, 0.3008], ["O", "4f", 0.1659, 0.5527, 0.7909], ["O", "4f", 0.2836, 0.5365, 0.4748], ["O", "4f", 0.3013, 0.5359, 0.124]]}}, "notes_on_the_results": {"notes": ["Through its 8 O, Sr shares edges with 2 Sr and 6 Ru, and corners with 4 Ru. Through its 6 O, Ru1 shares corners with 2 Sr and 6 Ru (Ru–O–Ru 140 to 156°). Through its 6 O, Ru2 shares edges with 3 Sr and 1 Ru, and corners with 1 Sr and 4 Ru (Ru–O–Ru 140 to 155°)."]}, "run_times": {"relaxation_and_ground_state": ["The learned potential PET-MAD, first guess at the structure, which DFT may not use (26 atoms): 12 s on 4 vCPUs (Intel Xeon).", "r²SCAN single point, 12 runs (spin-polarised): from 20 s (26 atoms, 36 k-points) to 15 min (52 atoms, 48 k-points, light settings) on 16 vCPUs (AMD EPYC), summing to 57 min.", "r²SCAN relaxation, 7 runs (spin-polarised): from 43 s (26 atoms, 126 k-points, 6 steps) to 3.1 min (26 atoms, 126 k-points, 10 steps) on 16 vCPUs (AMD EPYC), summing to 13 min.", "r²SCAN single point, 18 runs: from 7 s (26 atoms, 90 k-points, light settings) to 73 s (52 atoms, 160 k-points, spin-polarised) on 16 vCPUs (AMD EPYC), summing to 7.3 min.", "r²SCAN single point with band energies (52 atoms, 160 k-points, bands at 134 k-points, spin-polarised): 3.4 min on 16 vCPUs (AMD EPYC).", "Together these used 22 vCPU-hours."]}}